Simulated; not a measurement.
{"formula": "ScMgPtAg", "space_group": "F-43m", "property": "plasma frequency and Fermi velocity", "method": {"name": "r²SCAN", "program": "The DFT code and BoltzTraP2 26.3.1", "known_error": "In our tests on 28 metals, its plasma frequencies missed the measured ones by 13% in the median and were mostly too high, most of all in the magnets Fe and FeSn, at 1.7 and 2.6 times the measured."}, "notes": ["BoltzTraP2 interpolated the bands from 256 irreducible k-points. The sums over the Fermi surface are at 300 K, without spin–orbit coupling. The plasma frequency is Drude's, unscreened. All electrons are taken to have one mean free path λ, which isn't calculated. Correlations that make electrons heavier are left out."], "values": {"plasma_frequency_eV": 6.09, "rms_fermi_velocity_1e5_m_per_s": 6.82, "resistivity_times_mean_free_path_1e-16_ohm_m2": 9.38}, "structure": {"cell": {"a": 6.553}, "sites": [["Sc", "4a", 0, 0, 0], ["Mg", "4b", 0.5, 0.5, 0.5], ["Pt", "4c", 0.25, 0.25, 0.25], ["Ag", "4d", 0.75, 0.75, 0.75]], "relaxed_in": "r²SCAN", "starting_structure": "a calculated one from the Open Quantum Materials Database"}, "ground_state": {"method": "r²SCAN", "program": "dft", "energy_above_hull_meV_per_atom": 41, "magnetic_order": "none"}, "notes_on_the_results": {"notes": ["On their own k-mesh, these sums have 0.54 states per eV and atom at the Fermi level."]}, "run_times": {"this_property": ["r²SCAN single point with band energies, 5 runs (4 atoms, 9×9×9 k-mesh): from 8 s (bands at 45 k-points) to 17 s (bands at 320 k-points) on 4 vCPUs (AMD EPYC), summing to 63 s.", "BoltzTraP2, band interpolation and Boltzmann transport, 3 runs (4 atoms, 4 bands): from 9 s (45 irreducible k-points) to 10 s (256 irreducible k-points) on 4 vCPUs (AMD EPYC), summing to 29 s.", "Together these used 6.1 vCPU-minutes."]}}